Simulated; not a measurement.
{"formula": "SrBiSbO6", "space_group": "P-31c", "property": "Seebeck coefficient against doping and temperature", "of": {"carriers": "electrons"}, "method": {"name": "Boltzmann equation at a constant relaxation time, on HSE06's bands with spin–orbit coupling", "program": "The DFT code and BoltzTraP2 26.3.1", "known_error": "In our only tests with gaps over 1 eV in r²SCAN, on three oxides and TiCoSb, whose gaps reach 2.2 eV, it fell short of all 14 measured coefficients, typically by a third. Our tests had bands that were fitted to HSE06's levels at fewer k-points. Our checks add no k-points between the lines that a note describes, so a value can occasionally be off by several times what they show, above all where many bands cross near an edge, as in a supercell."}, "notes": ["Each mass is that of one parabolic band with as many electrons and the same conductivity or Seebeck coefficient.", "The values without an axis are for grains of all orientations side by side.", "While one sign of carrier conducts, the coefficient depends on how the relaxation time changes with energy, and not on its length. The second set of values has scattering in proportion to the density of states, which in doped crystals missed measurements by more, nearly always falling short, and sometimes had the wrong sign.", "The highest power factor is sought among the dopings of 10¹⁷ to 10²¹ per cm³ that give the coefficient the carriers' own sign, and leave the Fermi level within 0.5 eV of the gap.", "Doping only moves the Fermi level in the static crystal's bands, which is crude at 10²¹ per cm³. Phonon drag and polarons are left out, and whether the crystal can be so doped or so heated isn't calculated.", "The remaining notes are on the crystal's structure and ground state.", "The gap in r²SCAN is typically 20 to 30% too narrow, by our tests."], "caution": "Some of these results are doubtful; see the notes after them.", "structure": {"cell": {"a": 5.435, "c": 10.744}, "sites": [["Sr", "2b", 0, 0, 0], ["Bi", "2c", "1/3", "2/3", 0.25], ["Sb", "2d", "2/3", "1/3", 0.25], ["O", "12i", 0.0151, 0.3814, 0.6445]], "relaxed_in": "r²SCAN", "starting_structure": "a calculated one from the Alexandria database"}, "values": {"net_doping_per_cm3": [1e+18, 1e+19, 1e+20, 1e+21], "seebeck_coefficient_microvolt_per_K": {"300 K": [-400, -210, -69, null], "600 K": [-493, -298, -126, null], "900 K": [-549, -352, -169, null]}, "seebeck_coefficient_with_scattering_by_density_of_states_microvolt_per_K": {"300 K": [-353, -166, -39, null], "600 K": [-440, -245, -80, null], "900 K": [-490, -294, -114, null]}, "seebeck_coefficient_by_axis_microvolt_per_K": {"a": {"300 K": [-401, -211, -69, null], "600 K": [-494, -299, -127, null], "900 K": [-551, -355, -172, null]}, "c": {"300 K": [-399, -209, -66, null], "600 K": [-489, -294, -120, null], "900 K": [-540, -343, -158, null]}}, "conductivity_over_relaxation_time_1e18_per_ohm_m_s": {"300 K": [0.057, 0.56, 5.1, null], "600 K": [0.053, 0.53, 4.9, null], "900 K": [0.05, 0.49, 4.6, null]}, "conductivity_over_relaxation_time_by_axis_1e18_per_ohm_m_s": {"a": {"300 K": [0.066, 0.65, 6.0, null], "600 K": [0.062, 0.62, 5.8, null], "900 K": [0.058, 0.58, 5.5, null]}, "c": {"300 K": [0.039, 0.39, 3.4, null], "600 K": [0.036, 0.36, 3.2, null], "900 K": [0.033, 0.32, 2.9, null]}}, "fermi_level_above_the_conduction_band_bottom_eV": {"300 K": [-0.06, 0.01, 0.15, null], "600 K": [-0.17, -0.04, 0.13, null], "900 K": [-0.3, -0.12, 0.1, null]}, "conductivity_mass_in_electron_masses": {"300 K": [0.49, 0.5, 0.55, null], "600 K": [0.53, 0.53, 0.57, null], "900 K": [0.57, 0.57, 0.61, null]}, "seebeck_mass_in_electron_masses": {"300 K": [0.48, 0.49, 0.51, null], "600 K": [0.5, 0.5, 0.52, null], "900 K": [0.51, 0.51, 0.52, null]}, "highest_power_factor_over_relaxation_time_1e10_W_per_m_K2_s": {"300 K": 2.9, "600 K": 7.8, "900 K": 13}, "doping_at_that_power_factor_per_cm3": {"300 K": 3e+19, "600 K": 8e+19, "900 K": 1e+20}, "seebeck_coefficient_at_that_power_factor_microvolt_per_K": {"300 K": -133, "600 K": -138, "900 K": -143}, "gap_of_these_bands_eV": 3.35}, "ground_state": {"method": "r²SCAN", "program": "dft", "energy_above_hull_meV_per_atom": 14, "magnetic_order": "none"}, "notes_on_the_results": {"notes": ["HSE06's levels were calculated at every k-point. A rough fit to them, from r²SCAN's bands, served only to choose the first of those k-points.", "The bands have a gap of 3.35 eV, against a gap of 2.33 eV in r²SCAN with spin–orbit coupling.", "Within 0.3 eV of their bottom, the conduction bands have minima at Γ (one valley).", "The sums count the calculated bands' states within 1.2 eV of the band edges, with BoltzTraP2's limit on the Fermi function's argument (fd._FD_XMAX) set to 60. For the second set, our script finds the mean squared velocity at each energy in bins of 0.005 meV, on up to eight randomly shifted k-meshes.", "BoltzTraP2 interpolated the bands from 109 k-points that symmetry leaves distinct, and misses further points near the edges by about 3 meV. The crystal's lattice planes lie up to 10.7 Å apart, so each k-point near a band edge was put on a line of 16 across the zone, at right angles to those planes. As a check, the sums were repeated with lines of half as many, and with a Fourier series that is smoother from one line to the next, each time with other random shifts. That changes the given tables of Seebeck coefficients and conductivities by 5% or less, with a coefficient's size taken as at least 86 μV/K and at most 500.", "A null Seebeck coefficient at one doping is where the Fermi level would lie over 0.5 eV beyond the gap, which wasn't calculated."]}, "run_times": {"this_property": ["r²SCAN+SOC single point with band energies, 3 runs (18 atoms, 48 k-points): from 8 s (bands at 6 k-points) to 65 s (bands at 28 k-points) on 16 vCPUs, summing to 92 s.", "Gaussian-process model of a hybrid's correction to the bands, 4 runs: 1 to 2 s each on 4 vCPUs (AMD EPYC), summing to 5 s.", "HSE06+SOC single point with band energies, 4 runs (18 atoms, 18 k-points, light settings): from 1.7 min (bands at 9 k-points) to 4.3 min (bands at 12 k-points) on 16 vCPUs, summing to 11 min.", "HSE06+SOC single point with band energies, 2 runs (18 atoms, 18 k-points, light settings): 24 min (bands at 74 k-points) and 26 min (bands at 75 k-points) on 16 vCPUs (Intel Xeon).", "BoltzTraP2, band interpolation and Boltzmann transport, 3 runs (18 atoms, 21 bands): from 21 s (57 irreducible k-points) to 27 s (109 irreducible k-points) on 4 vCPUs (AMD EPYC), summing to 73 s.", "BoltzTraP2, band interpolation and search for valleys (18 atoms, 21 bands, 35 irreducible k-points): 2 s on 4 vCPUs (AMD EPYC).", "Together these used 17 vCPU-hours."]}}